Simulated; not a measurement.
{"formula": "Cs2Al2As2O7", "space_group": "Imm2", "property": "surface energy and band edges", "of": {"face": "(0 1 0)", "termination": "half a plane of Cs2O, with AlO at 1.62 Å beneath it as cut"}, "method": {"name": "r²SCAN on a slab, with HSE06 for the band edges that are marked so", "program": "dft", "known_error": "In our tests on ten faces, ionisation energies were on average 0.4 eV off in HSE06 and 0.8 in r²SCAN, and up to 1.1 and 1.7 too low (MgO), and seven faces' affinities 0.3 and 0.4 eV off on average, and up to 0.9 and 1.2; the surface energy is untested."}, "notes": ["The cut parts groups that share a corner in the crystal, and leaves the bridging O on only one of them. Such a face may bond again in a way that wasn't found, and lie much lower.", "The band edges are the crystal's own, and leave out the face's states in the gap.", "The cut leaves half of one plane on each side, and a face that ends in a whole plane can have very different values.", "The cut breaks 18.4 Cs–O (3.14 to 3.94 Å), 6.1 Cs–As (3.86 to 3.96 Å) and 2.0 Al–O (1.72 Å) bonds per nm², for the two new faces together.", "The slab is bare and stoichiometric. A learned potential (PET-OMat) chose its cut and starting positions, from which r²SCAN relaxed it, with its middle held. A reconstruction may have been missed.", "The remaining notes are on the crystal's structure and ground state.", "The gap in r²SCAN is typically 20 to 30% too narrow, by our tests."], "caution": "Some of these results are doubtful; see the notes after them.", "values": {"surface_energy_J_per_m2": 0.81, "ionisation_energy_eV": 4.51, "electron_affinity_eV": 0.44, "ionisation_energy_hse06_eV": 5.03, "electron_affinity_hse06_eV": 0.19, "gap_at_face_eV": 2.81, "filled_surface_states_above_valence_top_eV": 0.81, "empty_surface_states_below_conduction_bottom_eV": 0.44, "tensile_surface_stress_averaged_over_directions_N_per_m": 0.3, "outer_atoms_move_out_from_slab_middle_A": {"O": -0.16, "Cs": 0.07}}, "structure": {"cell": {"a": 5.485, "b": 10.058, "c": 8.894}, "sites": [["Cs", "2a", 0, 0, 0], ["Cs", "2b", 0, 0.5, 0.1463], ["Al", "4d", 0, 0.162, 0.406], ["As", "4d", 0, 0.2984, 0.7269], ["O", "2a", 0, 0, 0.3429], ["O", "4d", 0, 0.1608, 0.6049], ["O", "8e", 0.2433, 0.2464, 0.8437]], "relaxed_in": "r²SCAN", "starting_structure": "a calculated one from the Materials Project", "slab": {"atoms": 104, "thickness_A": 20.1, "surface_cell": {"a": 10.45, "b": 10.45, "gamma": 63.3}}}, "ground_state": {"method": "r²SCAN", "program": "dft", "energy_above_hull_meV_per_atom": 0, "magnetic_order": "none"}, "notes_on_the_results": {"notes": ["The lowest of the face's empty states lies only 0.88 eV under the vacuum level, and so may reach well outside the face.", "Another cut of this face gives 0.83 J/m², as the mean of its two sides.", "Another cut of this face gives 0.79 J/m², as the mean of its two sides."]}, "run_times": {"this_property": ["The learned potential PET-OMat, first guess at the structure, which DFT may not use (13 atoms): 15 s on 4 vCPUs (AMD EPYC).", "The learned potential PET-OMat, screening and relaxations of candidate slabs, 3 runs (at most 128 atoms): from 2.8 min (1 face) to 19 min (12 faces) on 16 vCPUs (AMD EPYC), summing to 27 min.", "r²SCAN single point, 35 runs: from 13 s (52 atoms, 6 k-points, cell with vacuum) to 9.1 min (130 atoms, 32 k-points, cell with vacuum) on 16 vCPUs (AMD EPYC), summing to 53 min.", "r²SCAN single point, 8 runs: from 10 s (13 atoms, 4×4×4 k-mesh) to 34 s (26 atoms, 40 k-points) on 4 vCPUs (AMD EPYC), summing to 3.3 min.", "r²SCAN relaxation in a fixed cell, 14 runs (cell with vacuum): from 26 s (52 atoms, 6 k-points, 5 steps) to 4.6 min (78 atoms, 20 k-points, 9 steps) on 16 vCPUs (AMD EPYC), summing to 24 min.", "r²SCAN single point with band energies, 6 runs (cell with vacuum): from 55 s (52 atoms, 12 k-points, bands at 22 k-points) to 5.3 min (78 atoms, 48 k-points, bands at 17 k-points) on 16 vCPUs (AMD EPYC), summing to 20 min.", "r²SCAN single point with band energies (13 atoms, 32 k-points, bands at 1 k-point): 10 s on 4 vCPUs (AMD EPYC).", "HSE06 single point with band energies (13 atoms, 32 k-points, bands at 2 k-points): 51 s on 16 vCPUs (Intel Xeon).", "HSE06 single point, 6 runs (cell with vacuum): from 65 s (39 atoms, 6 k-points) to 2.8 min (78 atoms, 4 k-points) on 16 vCPUs (AMD EPYC), summing to 13 min.", "Together these used 37 vCPU-hours.", "These runs were for 9 cuts of its faces together."]}}